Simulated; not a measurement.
{"formula": "TiVAl", "space_group": "P6_3/mmc", "property": "magnetic ordering temperature, exchange couplings and magnons", "method": {"name": "r²SCAN linear response, with a classical Monte Carlo", "program": "The DFT code and UppASD 6.0.2"}, "notes": ["The spins are turned slightly, with all the electrons free to relax, and the energy is mapped on E = −Σ J e·e over pairs of unit vectors, so a positive J favours parallel spins.", "The Curie–Weiss temperature is much rougher than an ordering temperature, and can have the wrong sign where couplings compete.", "A coupling's neighbours are the number of such pairs that an atom of its first site has, on average.", "The remaining notes are on the crystal's structure and ground state.", "r²SCAN can give a metal moments that are too large, or that the real one lacks, and can choose the wrong order.", "r²SCAN's large moments on V made several metals' volumes over 5% too large in our tests."], "caution": "Some of these results are doubtful; see the notes after them.", "structure": {"cell": {"a": 4.463, "c": 5.414}, "sites": [["Ti", "2a", 0, 0, 0], ["V", "2c", "1/3", "2/3", 0.25], ["Al", "2d", "1/3", "2/3", 0.75]], "relaxed_in": "r²SCAN", "starting_structure": "a calculated one from the Open Quantum Materials Database"}, "values": {"neel_temperature_K": 1160, "mean_field_temperature_K": 1530, "curie_weiss_temperature_K": -347, "model_keeps_the_order": true, "magnon_bandwidth_meV": 569, "fastest_magnon_speed_km_per_s": 130, "slowest_magnon_speed_km_per_s": 91, "mean_spins_by_hirshfeld_partitioning_μB": {"V": 1.97}, "chief_couplings": [{"pair": "V–V", "distance_Å": 3.74, "neighbours": 6, "spins": "opposed", "J_meV": -35.7}, {"pair": "V–V", "distance_Å": 4.46, "neighbours": 6, "spins": "parallel", "J_meV": 38.7}, {"pair": "V–V", "distance_Å": 5.41, "neighbours": 2, "spins": "parallel", "J_meV": -26.1}, {"pair": "V–V", "distance_Å": 7.02, "neighbours": 12, "spins": "parallel", "J_meV": -2.1}, {"pair": "V–V", "distance_Å": 7.33, "neighbours": 12, "spins": "opposed", "J_meV": 2.1}, {"pair": "V–V", "distance_Å": 8.52, "neighbours": 6, "spins": "opposed", "J_meV": -3.9}]}, "ground_state": {"method": "r²SCAN", "program": "dft", "energy_above_hull_meV_per_atom": 46, "magnetic_order": "antiferromagnetic"}, "notes_on_the_results": {"notes": ["In this calculation it is a metal. The spins of V are given the atoms' own moments, by Hirshfeld's partitioning, since the DFT code's figure for the moment that turns with each is much smaller, or of the other sign. The magnons depend on that choice, and are rough.", "All of one atom's couplings add up to: V +395 meV. In such a sum each counts as positive where it favours this order. The model fades them out between 12 and 24 Å, and each sum is of the faded ones, though the chief couplings are given whole. In the model, parallel spins lie 242 meV per spin above this order, with the structure held.", "In the model this order is stable against every small turn, so no spiral, canting or other order lies lower.", "The magnons are from linear spin-wave theory without anisotropy. The higher magnons would be broadened by the electrons' spin flips.", "The response is on a k-mesh of 1,089 points, with a smearing of 0.1 eV. The DFT code warned that this smearing is too wide for a gap on that mesh, so the couplings may be far from those at 0 K.", "A metal's distant couplings converge slowly. In our test on 142 metals of up to 16 atoms, by the force theorem, a k-mesh 1.5 times as fine, with the couplings faded out by 36 Å, changed the mean-field temperature by a median 1%. It changed those stiffnesses and magnon speeds that we would give as values by a median 3%, and one in ten by over 14%, and it reversed the order's stability against small turns in 9 of the metals."]}, "run_times": {"this_property": ["r²SCAN single point (6 atoms, 180 k-points, spin-polarised, light settings): 10 s on 4 vCPUs (AMD EPYC).", "r²SCAN single point with exchange couplings (6 atoms, 1,089 k-points, spin-polarised): 7.6 min on 4 vCPUs (Intel Xeon).", "UppASD, classical Heisenberg Monte Carlo temperature scan with the model's ground state and spin waves (2 spins and 1,238 couplings per cell, supercells of some thousands of spins): 4.5 min on 4 vCPUs (AMD EPYC).", "Together these used 49 vCPU-minutes."]}}